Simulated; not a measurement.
{"material": "amorphous Si₃₅Ti₇Te₅₈ oxide", "nominal_atomic_percent": {"O": 66.67, "Si": 11.67, "Te": 19.33, "Ti": 2.33}, "how_its_cells_were_made": "The learned potential PET-MAD-S 1.6 cooled 6 melts of about 100 atoms (starting temperature 3500 to 3900 K) at 77 to 85 K/ps, with its pressure corrected to DFT's, to 45% of their starting temperature, and then to 300 K in a few ps. VASP, in r²SCAN+rVV10 without spin, then relaxed each glass's atoms and volume at 0 K. Springs kept the hot anions from pairing. So fast a quench leaves more disorder than a real glass has, and the composition may really crystallise or unmix.", "cell": "Number 1 of 6. One cell's values scatter about the glass's.", "atoms_in_the_cell": {"O": 66, "Si": 12, "Te": 19, "Ti": 2}, "structure": {"method": "A learned potential's quench, last relaxed in r²SCAN+rVV10 by our DFT code.", "cubic_cell_side_angstrom": 11.423, "positions_angstrom": {"O": [[4.17, 7.0, 4.1], [10.55, 7.83, 4.32], [0.0, 3.31, 3.13], [0.94, 11.41, 1.45], [8.87, 10.58, 2.56], [9.46, 6.49, 6.53], [5.78, 6.49, 11.03], [6.6, 9.77, 0.39], [4.59, 4.6, 8.89], [8.46, 8.05, 2.46], [7.41, 6.92, 4.65], [5.46, 4.81, 4.66], [3.47, 6.68, 9.49], [1.71, 0.93, 5.37], [11.36, 2.75, 7.27], [7.03, 1.07, 2.19], [4.93, 10.28, 7.1], [5.1, 1.18, 0.16], [9.22, 9.09, 0.18], [10.06, 6.52, 10.51], [4.07, 2.18, 9.34], [7.31, 11.38, 5.79], [4.66, 10.78, 2.13], [8.66, 2.81, 6.32], [1.26, 6.01, 10.67], [4.6, 11.05, 9.54], [11.35, 10.62, 4.35], [2.45, 4.97, 3.35], [4.64, 0.57, 4.87], [11.33, 6.08, 2.37], [3.2, 5.44, 6.02], [2.57, 0.66, 10.88], [0.91, 7.65, 7.41], [6.6, 3.0, 9.16], [10.09, 1.4, 9.38], [9.64, 0.33, 0.44], [2.85, 9.31, 8.56], [5.32, 6.88, 6.46], [8.12, 2.15, 11.02], [10.21, 4.34, 0.71], [2.33, 10.46, 3.61], [1.83, 4.17, 8.62], [10.21, 0.42, 6.5], [0.68, 6.15, 5.03], [5.29, 8.59, 9.21], [1.85, 9.81, 6.11], [7.24, 5.87, 1.79], [8.28, 4.7, 10.33], [0.85, 2.46, 0.39], [4.64, 5.3, 1.75], [3.34, 2.96, 4.89], [1.61, 7.93, 3.24], [8.07, 4.3, 3.96], [4.82, 8.06, 1.88], [10.97, 9.06, 1.95], [5.13, 2.73, 6.96], [10.44, 9.22, 6.61], [8.12, 11.13, 9.82], [2.49, 9.17, 1.04], [7.3, 8.86, 6.4], [7.17, 4.84, 6.67], [2.98, 1.69, 1.82], [6.22, 3.94, 0.23], [0.25, 8.73, 9.78], [9.27, 0.95, 4.25], [10.69, 4.1, 9.53]], "Si": [[7.29, 3.43, 10.54], [9.38, 9.21, 1.84], [1.77, 1.2, 0.82], [1.46, 10.83, 4.91], [9.85, 4.9, 10.65], [4.38, 9.79, 8.53], [4.07, 0.92, 10.34], [9.04, 0.9, 10.5], [4.59, 5.98, 5.32], [6.0, 5.43, 0.88], [5.14, 3.09, 8.5], [0.35, 7.0, 3.63]], "Te": [[0.53, 4.21, 1.65], [6.91, 3.57, 5.28], [1.92, 4.38, 5.08], [3.38, 6.65, 2.43], [7.46, 6.84, 6.62], [9.58, 10.51, 5.25], [1.03, 9.47, 7.86], [8.9, 1.06, 2.21], [5.34, 6.6, 9.13], [2.75, 4.91, 10.02], [0.17, 7.52, 11.14], [10.25, 2.19, 5.63], [4.89, 1.27, 2.09], [4.42, 9.47, 0.73], [8.49, 6.19, 3.23], [3.55, 1.48, 6.05], [7.75, 9.37, 10.45], [6.06, 10.08, 5.52], [0.24, 2.54, 9.09]], "Ti": [[10.9, 7.44, 6.15], [1.27, 9.79, 2.29]]}}, "density": {"method": "The volume that VASP's r²SCAN+rVV10 gave after the learned potential's quench.", "known_error": "It was 4% from the measured density (root mean square) in 45 oxide glasses and dense films.", "g_per_cm3": 4.36}, "thermal_conductivity": {"method": "Calculated by the harmonic theory of Allen and Feldman, in r²SCAN+rVV10 without spin, by our plane-wave PAW DFT code. That relaxed the cell's atoms again at its volume, to 0.003 eV/Å, and found its force constants by perturbation theory, at 500 eV and Γ. They were interpolated to 4×4×4 wavevectors, with the long-ranged forces of the Born charges. A mode's diffusivity sums its couplings to the others by the heat flux, and we gave that sum's delta function a Gaussian's standard deviation of 1.1 meV, which is four spacings of the lower half of the modes. The modes have Bose–Einstein statistics, and the structure is frozen at every temperature. Anharmonicity, the long free paths of sound waves, any electrons' heat and a film's interfaces are left out.", "known_error": "It usually reads low, and it failed its check on films. For about 55 bulk oxide glasses at room temperature, it gave a median 0.8 of the measured value, and 0.65 to 1.1 for eight in ten. About a quarter of those were measured as diffusivities, which we multiplied by our own heat capacities. For 19 oxide and nitride films the median was 0.8 too, but that range was 0.5 to 1.6, and it predicted the changes between one laboratory's films no better than assuming none. In–Zn and In–Ga–Zn oxides read 0.45 to 0.75, and no oxide of Hf or Zr could be checked. Other temperatures are nearly unchecked, and the cold values can be much lower still, as Si₃N₄'s was at 100 K.", "at_300_k_w_per_m_k": 0.555, "along_x_y_and_z_at_300_k_w_per_m_k": [0.58, 0.594, 0.491], "by_temperature_w_per_m_k": {"100 K": 0.325, "150 K": 0.419, "200 K": 0.481, "250 K": 0.524, "300 K": 0.555, "400 K": 0.597, "500 K": 0.621, "600 K": 0.637}}, "dielectric_response": {"method": "Perturbation theory in r²SCAN+rVV10 by our DFT code, on a shifted 2×2×2 mesh, with the ions' part from the harmonic modes at Γ. One soft mode can dominate that part in a cell.", "known_error": "These weren't themselves checked against measurements. In 356 oxide cells both constants were a median 2% above those of a method in VASP, whose static constant erred by about 25% against measured oxides. That one was 1.6 to 1.8 times too high for five of nine films with much La or Zr, and only 0.4 to 0.6 of the four highest measured constants, those of Nb₂O₅, SrTa₂O₆, LaLuO₃ and a bismuth borate.", "electronic_dielectric_constant": 3.68, "static_dielectric_constant": 13.6, "mean_born_charges_e": {"O": -2.05, "Si": 3.67, "Te": 4.33, "Ti": 4.44}}, "run_times": ["r²SCAN+rVV10 relaxation, perturbation theory with a field and Allen–Feldman sums in our DFT code (99 atoms): 604 s on 16 vCPUs (AMD EPYC)."]}